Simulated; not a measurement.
{"formula": "Ba2Nb2O7", "space_group": "Cmc2_1", "property": "point defect", "of": {"defect": "Ti on Nb's site", "site": ["Nb", "4a", 0, 0.4389, 0.9934]}, "method": {"name": "HSE06 supercell at one k-point, with the atoms held where r²SCAN left them after a search in PBEsol, and corrected for its size", "program": "VASP 6.6.1, with our DFT code for the band gap and the permittivities, and pydefect 0.10.1 for the correction"}, "notes": ["VASP then ran HSE06 on five of the defect's structures and on the perfect cell, with the atoms held. Those are the states that were stable in r²SCAN or might become so, with any other spin that lay lowest in PBEsol but that neither of the two could hold, and the hybrid hasn't tested any other charge. The valence-band top is the perfect cell's highest level, moved by r²SCAN's step from its k-point to the true top, and the gap of 4.3 eV is HSE06's by our DFT code.", "Where Ti has a partly filled d or f shell, its levels are less sure, since its structures and spins come from semilocal functionals, and a hybrid too can misplace such a shell.", "This Ti has no valence electron left to give once the defect's charge is −1, so at +1 the further holes are on the host's atoms. Only the nearest neighbours are listed, so longer bonds may be left out.", "In such a compound of Nb, HSE06's gap may be too wide as well as too narrow, and the levels' depths err with it.", "The remaining notes are on the crystal's structure and ground state.", "In a wide-gap oxide of Ti, V, Nb, Ta, Mo or W, the gap in r²SCAN is typically 0 to 15% below the measured edge of absorption, by our tests."], "caution": "Some of these results are doubtful; see the notes after them.", "structure": {"cell": {"a": 4.018, "b": 27.277, "c": 6.019}, "sites": [["Ba", "4a", 0, 0.0514, 0], ["Ba", "4a", 0, 0.2008, 0.4276], ["Nb", "4a", 0, 0.3364, 0.451], ["Nb", "4a", 0, 0.4389, 0.9934], ["O", "4a", 0, 0.0531, 0.5242], ["O", "4a", 0, 0.1527, 0.9833], ["O", "4a", 0, 0.2873, 0.6632], ["O", "4a", 0, 0.2968, 0.2116], ["O", "4a", 0, 0.3906, 0.7828], ["O", "4a", 0, 0.403, 0.2788], ["O", "4a", 0, 0.4941, 0.7899]], "relaxed_in": "r²SCAN", "starting_structure": "a guess, made by putting other elements into another crystal's structure, and relaxing or resizing it with learned potentials"}, "values": {"host_band_gap_eV": 4.26, "stable_charges": [2, 1, -1], "transition_levels": [{"charges": "+2/+1", "above_valence_band_eV": 1.02, "below_conduction_band_eV": 3.24}, {"charges": "+1/-1", "above_valence_band_eV": 1.09, "below_conduction_band_eV": 3.17}]}, "ground_state": {"method": "r²SCAN", "program": "our DFT code", "energy_above_hull_meV_per_atom": 10, "magnetic_order": "none"}, "notes_on_the_results": {"notes": ["Charges from +3 to −1 were calculated, in a supercell of 88 atoms whose images lie 10.0 Å apart. There, at one mean-value k-point, away from Γ, VASP relaxed 16 defect structures with PBEsol, and then, with r²SCAN, the best at each charge that the defect held. A relaxation stops, often at its first step in the second functional, once it is predicted to gain under 4 meV more in the first or 8 meV in the second, and that gain is counted. One that runs out of steps may have up to 50 meV left. The size correction (after Kumagai and Oba) uses a static permittivity of 25 to 195 by axis. Of two sites it is on the one that is lowest at a charge of −1, by 0.11 eV in PBEsol. Its other charges were started only there, and on another site its levels may differ.", "As the Fermi level rises through the gap, the defect's charge goes from +2 to +1, then −1. (+2/+1) lies 1.02 eV above the valence-band top and 3.24 eV below the conduction-band bottom. (+1/−1) lies 1.09 eV above the valence-band top and 3.17 eV below the conduction-band bottom. It takes more than one electron at once (negative U), and there the charge 0 lies 0.38 eV higher.", "Counting from the valence-band top, the study from r²SCAN's energies, in the same gap, has (+2/−1) at 1.03 eV.", "At a charge of −1, it has 5 O at 1.78 to 2.05 Å, where Nb had 5 O at 1.83 to 2.03 Å. At a charge of +1, it has 6 O at 1.82 to 2.07 Å, where Nb had 5 O at 1.83 to 2.03 Å, and lies 0.5 Å off the site, and one O atom has moved 1.3 Å off its site, and two O have formed a bond of 1.50 Å. At a charge of +2, with one unpaired electron and 89% of the atoms' spin on two O, it has 6 O at 1.80 to 2.18 Å, where Nb had 5 O at 1.83 to 2.03 Å, and lies 0.5 Å off the site, and one O atom has moved 1.3 Å off its site, and two O have formed a bond of 1.35 Å.", "At a charge of +2, HSE06 leaves a force of 1.4 eV/Å, net of any in the perfect cell, on an atom, so that state might gain up to some tenths of an eV by relaxing."], "on_the_method": {"known_error": "Only two deep acceptors' levels were checked, which were 0.06 and 0.13 eV deeper than measured."}}, "run_times": {"this_property": ["Our DFT code, r²SCAN single point (22 atoms, 40 k-points): 19 s on 4 vCPUs (AMD EPYC).", "Our DFT code, HSE06 single point (22 atoms, 36 k-points): 82 s on 16 vCPUs (AMD EPYC).", "Our DFT code, r²SCAN single point with band energies (22 atoms, 100 k-points, bands at 4 k-points): 35 s on 4 vCPUs (AMD EPYC).", "Our DFT code, r²SCAN DFPT Γ-point phonons, permittivity and Born charges with their ground state (22 atoms, 40 k-points, further k-points of its own for the field's response): 1.8 min on 16 vCPUs (AMD EPYC).", "Our DFT code, r²SCAN DFPT Γ-point phonons with their ground state (22 atoms, 120 k-points): 3.3 min on 16 vCPUs (AMD EPYC).", "pydefect, finite-size charge corrections, 32 runs: 2 to 5 s each on 4 vCPUs, summing to 1.7 min.", "Its runs, timed or not, include those on the perfect crystal, and the semilocal search for the defect's structures."]}}